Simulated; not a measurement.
{"formula": "K2NaTlBr4", "space_group": "P2/m", "property": "spin–orbit splittings at the band edges", "method": {"name": "r²SCAN with spin–orbit coupling", "program": "dft", "known_error": "In our tests on 11 semiconductors with no atom heavier than tellurium, r²SCAN's split-off energies were typically 5% under the measured ones (in Carrier and Wei, arXiv:cond-mat/0403409), while its gaps are usually too narrow, and its spin splittings have had only one test against measurement (Sakano et al., arXiv:1205.3005)."}, "notes": ["The bands, and so the gap, were made self-consistent with spin–orbit coupling, with no atom moved.", "The crystal has an inversion, which with time reversal keeps every level twofold, so no band's spins are split.", "Coordinates of k are in the reciprocal axes of the conventional cell.", "The remaining notes are on the crystal's structure and ground state.", "Without spin–orbit coupling, the gap in r²SCAN+rVV10 of a halide of Tl or Pb is typically about 10% too narrow.", "With spin–orbit coupling a gap in r²SCAN+rVV10 is usually too narrow, so it needn't be nearer the real one than the gap without."], "structure": {"cell": {"a": 7.811, "b": 4.525, "c": 7.954, "beta": 109.21}, "sites": [["K", "1a", 0, 0, 0], ["K", "1f", 0, 0.5, 0.5], ["Na", "1e", 0.5, 0.5, 0], ["Tl", "1g", 0.5, 0, 0.5], ["Br", "2m", 0.2652, 0, 0.7697], ["Br", "2n", 0.2556, 0.5, 0.2341]], "relaxed_in": "r²SCAN+rVV10", "starting_structure": "a calculated one from the Alexandria database"}, "values": {"r²SCAN_gap_without_the_coupling_eV": 3.97, "r²SCAN_gap_with_the_coupling_eV": 3.74, "valence_top_at": "zone-boundary point k = (0, 0, 0.5)", "conduction_bottom_at": "zone-boundary point k = (0.5, 0, 0)", "valence_spin_splitting_meV": 0, "valence_spin_splitting_coefficient_α_eV_Å": 0, "conduction_spin_splitting_meV": 0, "conduction_spin_splitting_coefficient_α_eV_Å": 0}, "ground_state": {"method": "r²SCAN+rVV10", "program": "dft", "energy_above_hull_meV_per_atom": 31, "magnetic_order": "none"}, "notes_on_the_results": {"notes": ["Without the coupling, neither edge is a threefold level that lies clear of the other bands, so no split-off energy is given."]}, "run_times": {"this_property": ["r²SCAN single point, 2 runs (8 atoms): 7 s (32 k-points) and 8 s (128 k-points) on 4 vCPUs (Intel Xeon).", "r²SCAN single point with band energies, 2 runs (8 atoms, 32 k-points): 9 s (bands at 10 k-points) and 16 s (bands at 94 k-points) on 4 vCPUs (Intel Xeon).", "r²SCAN+SOC single point with band energies (8 atoms, 32 k-points, with a search for the band edges over many further k-points): 8 s on 16 vCPUs (Intel Xeon).", "Together these used 4.8 vCPU-minutes."]}}